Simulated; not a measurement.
{"formula": "V3Fe4Ga", "space_group": "R-3m", "property": "Bader charges", "method": {"name": "r²SCAN, with Bader's analysis of the density", "program": "our DFT code", "known_error": "In our tests on over 100 crystals, our DFT code's and VASP's mean charges of an element differed by 0.01 e in the median, and by about 0.3 e at most, in perchlorates, where our DFT code's match a calculation with all the electrons."}, "notes": ["A Bader charge is not an oxidation state: in a salt it's usually smaller, and in an alloy it also counts how the atoms share the space.", "Our own script averages the atoms' charges, and gives any maximum of the density on a bond between two like atoms of a non-metal or metalloid to those atoms.", "Electrons between the atoms, as in an electride, count as an atom's unless the density has a maximum there.", "The remaining notes are on the crystal's structure and ground state.", "r²SCAN puts the magnetic metals Cr, Fe and Co too low in energy beside many of their compounds, so one that has been made can seem unstable, most of all where that element is among its competing phases.", "r²SCAN can give a metal moments that are too large, or that the real one lacks, and can choose the wrong order."], "values": {"mean_charges_e": {"V": 0.85, "Fe": -0.56, "Ga": -0.3}, "mean_basin_volumes_Å3": {"V": 10.4, "Fe": 13.8, "Ga": 14.1}}, "structure": {"cell": {"a": 4.126, "c": 20.44}, "sites": [["V", "3a", 0, 0, 0], ["V", "6c", 0, 0, 0.2457], ["Fe", "6c", 0, 0, 0.12], ["Fe", "6c", 0, 0, 0.3728], ["Ga", "3b", 0, 0, 0.5]], "relaxed_in": "r²SCAN", "starting_structure": "a calculated one from the Alexandria database"}, "ground_state": {"method": "r²SCAN", "program": "our DFT code", "energy_above_hull_meV_per_atom": 69, "magnetic_order": "ferrimagnetic"}, "run_times": {"this_property": ["Our DFT code, r²SCAN single point with Bader charges (8 atoms, 864 k-points, spin-polarised): 92 s on 4 vCPUs (AMD EPYC)."]}}